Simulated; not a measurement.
{"formula": "Ti2PtCuGa2", "space_group": "P-6m2", "property": "relaxed structure and formation energy", "method": {"name": "r²SCAN", "program": "dft", "known_error": "On alloys and other crystals with few anions or none in our tests, it missed measured formation enthalpies by 0.05 eV per atom and volumes by 1.5% on average. Its competing phases and elements may have used any of our builds. Put on one zero, their energies agreed within 0.13 meV per atom in nine of ten, but about one magnetic run in fifty ended in another state."}, "notes": ["A learned potential took the relaxation's first steps, and DFT finished it. No distortion of lower symmetry was looked for, except any that an order of spins or orbitals brings, so the crystal may be unstable against one.", "The values with spin–orbit coupling rest on a further run, with no atom moved and the spins started along c. All the others leave it out.", "The hull is built from a list of measured and predicted phases of these elements, in the same method. Most of those were relaxed by a learned potential and then loosely by DFT, which in a few left the potential's cell as it was.", "In our tests the cohesive energies of 22 transition metals missed by 0.4 eV per atom on average, and a compound carries its elements' errors in proportion.", "The states at the Fermi level are averaged over about 0.1 eV.", "A label such as Ga1 counts that element's sites, in the structure's order.", "The formation energy is relative to ω-Ti (lower in r²SCAN than its usual form), fcc Pt, fcc Cu and α-Ga.", "Our list of phases has no other structure of this formula, so none was compared.", "r²SCAN can give a metal moments that are too large, or that the real one lacks, and can choose the wrong order."], "caution": "Some of these results are doubtful; see the notes after them.", "structure": {"cell": {"a": 4.279, "c": 5.67}, "sites": [["Ti", "2g", 0, 0, 0.2468], ["Pt", "1c", "1/3", "2/3", 0], ["Cu", "1f", "2/3", "1/3", 0.5], ["Ga", "1d", "1/3", "2/3", 0.5], ["Ga", "1e", "2/3", "1/3", 0]], "relaxed_in": "r²SCAN", "before_relaxation": {"source": "a calculated one from the Open Quantum Materials Database", "space_group": "P-6m2", "cell": {"a": 4.341, "c": 5.532}, "sites": [["Ti", "2g", 0, 0, 0.2497], ["Pt", "1c", "1/3", "2/3", 0], ["Cu", "1f", "2/3", "1/3", 0.5], ["Ga", "1d", "1/3", "2/3", 0.5], ["Ga", "1e", "2/3", "1/3", 0]]}}, "values": {"formation_energy_eV_per_atom": -0.623, "energy_above_hull_meV_per_atom": 21, "cohesive_energy_eV_per_atom": 4.73, "band_gap_eV": 0.0, "states_at_fermi_level_per_eV_per_atom": 0.41, "unenhanced_sommerfeld_coefficient_mJ_per_K2_per_mol_of_atoms": 0.96, "density_g_per_cm3": 9.12, "volume_Å3_per_atom": 14.99, "magnetic_order": "ferromagnetic", "kind_of_order_is_decided_in_this_method": false, "net_moment_μB_per_formula_unit": 1.64, "formation_energy_with_spin_orbit_eV_per_atom": -0.621, "band_gap_with_spin_orbit_eV": 0.0, "states_at_fermi_level_with_spin_orbit_per_eV_per_atom": 0.42, "dimensions_of_bonding": 3, "is_polar": false, "nearest_neighbours_Å": {"Cu–Ga": 2.47, "Pt–Ga": 2.47, "Ti–Ti": 2.8}, "neighbours": {"Ti": "2 Ti at 2.80 and 2.87 Å, 6 Ga (3 at 2.84 and 3 at 2.86 Å), 3 Pt at 2.84 Å and 3 Cu at 2.86 Å", "Pt": "5 Ga (3 at 2.47 and 2 at 2.84 Å) and 6 Ti at 2.84 Å", "Cu": "5 Ga (3 at 2.47 and 2 at 2.84 Å) and 6 Ti at 2.86 Å", "Ga1": "3 Cu at 2.47 Å, 2 Pt at 2.84 Å and 6 Ti at 2.86 Å", "Ga2": "3 Pt at 2.47 Å, 2 Cu at 2.84 Å and 6 Ti at 2.84 Å"}, "shortest_distances_of_other_pairs_Å": {"Pt–Cu": 3.76, "Ga–Ga": 3.76}, "lowest_mixture_of_other_formulas": [{"formula": "TiCuGa", "space_group": "P6_3/mmc", "share_of_atoms": 0.5, "formation_energy_eV_per_atom": -0.379, "structure_is_by_analogy": true}, {"formula": "TiPtGa", "space_group": "P-62c", "share_of_atoms": 0.5, "formation_energy_eV_per_atom": -0.909, "structure_is_by_analogy": true}], "energy_above_that_mixture_meV_per_atom": 21}, "notes_on_the_results": {"notes": ["The magnetic order is undecided, since the lowest states are too close to rank with confidence."]}, "run_times": {"relaxation_and_ground_state": ["The learned potential PET-MAD, first guess at the structure, which DFT may not use (6 atoms): 14 s on 4 vCPUs (AMD EPYC).", "r²SCAN single point, 11 runs: from 7 s (6 atoms, 567 k-points, light settings) to 61 s (12 atoms, 324 k-points, spin-polarised, light settings) on 4 vCPUs (AMD EPYC), summing to 4.3 min.", "r²SCAN single point, 5 runs (12 atoms, spin-polarised): from 17 s (350 k-points, light settings) to 51 s (864 k-points) on 16 vCPUs (AMD EPYC), summing to 2.7 min.", "r²SCAN relaxation, 6 runs (spin-polarised): from 30 s (6 atoms, 567 k-points, 5 steps) to 98 s (12 atoms, 288 k-points, 6 steps) on 16 vCPUs (AMD EPYC), summing to 6.5 min.", "r²SCAN relaxation (6 atoms, 567 k-points, 6 steps): 12 s on 4 vCPUs (AMD EPYC).", "r²SCAN single point (6 atoms, 567 k-points, spin-polarised, light settings): 1.9 min on 4 vCPUs (AMD EPYC).", "r²SCAN single point (12 atoms, 350 k-points, spin-polarised, light settings): 60 s on 16 vCPUs (AMD EPYC).", "r²SCAN single point with band energies (6 atoms, 12×12×12 k-mesh, bands at 201 k-points, spin-polarised): 53 s on 16 vCPUs (AMD EPYC).", "r²SCAN single point with density of states (6 atoms, 245 k-points, 1,960-point k-mesh for the density of states, spin-polarised): 16 s on 4 vCPUs (AMD EPYC).", "r²SCAN+SOC single point with density of states (6 atoms, 245 k-points, 1,960-point k-mesh for the density of states): 24 s on 16 vCPUs (AMD EPYC).", "Together these used 3.5 vCPU-hours."]}}